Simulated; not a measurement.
{"formula": "Li3N", "space_group": "P6/mmm", "property": "relaxed structure and ground state", "method": {"name": "PBE0", "program": "dft", "in_general": "The crystal is relaxed with density functional theory in a plane-wave PAW code, using PBE0, a hybrid functional with a quarter of exact exchange, with spin. DFT starts from a learned potential's guess (PET-MAD or PET-OMat) where that lies near the starting structure, and from the starting structure too where the guess goes far. A few collinear magnetic orders are tried wherever a moment survives, and the relaxation keeps the starting symmetry unless such an order lowers it. All this is at 0 K, for perfectly ordered crystals, without zero-point energy, spin–orbit coupling, a Hubbard U or long-range dispersion forces. Here r²SCAN relaxes each crystal first and searches its magnetic orders. PBE0 then relaxes it again on a coarser k-mesh, and its energy is corrected to the usual mesh by the change that r²SCAN shows between the two. In HSE06, where we tested it, that leaves an error of about 2 meV per atom in an insulator, and up to 20 in a metal. Where both functionals give a crystal no moments and a gap of over 0.15 eV, and r²SCAN shows that the coarser mesh displaces its structure, that is corrected in the same way."}, "structure": {"cell": {"a": 3.596, "c": 3.84}, "sites": [["Li", "1a", 0, 0, 0], ["Li", "2d", "1/3", "2/3", 0.5], ["N", "1b", 0, 0, 0.5]], "relaxed_in": "PBE0", "starting_structure": "a measured one from the Crystallography Open Database", "before_relaxation": {"space_group": "P6/mmm", "cell": {"a": 3.677, "c": 3.88}, "sites": [["Li", "1a", 0, 0, 0], ["Li", "2d", "1/3", "2/3", 0.5], ["N", "1b", 0, 0, 0.5]]}}, "values": {"volume_Å3_per_atom": 10.75, "density_g_per_cm3": 1.35, "formation_energy_eV_per_atom": -0.383, "band_gap_eV": 2.71, "least_direct_gap_eV": 2.92, "magnetic_order": "none"}, "measured": ["Measured at an unlisted temperature: a = 3.677 Å and c = 3.880 Å (Cabana et al., Inorganic Chemistry, 2004; COD 4311893). The relaxed volume is 5.3% smaller."], "notes_on_the_results": {"notes": ["Relaxed Li₃N: space group P6/mmm, 4 atoms in the primitive cell, 10.75 Å³ per atom, 1.35 g/cm³", "Neighbours: Li1 has 2 N at 1.92 Å (180° apart). Li2 has 3 Li at 2.08 Å and 3 N at 2.08 Å. N has 8 Li (2 at 1.92 and 6 at 2.08 Å) [NLi₈ hexagonal bipyramid].", "Formation energy: −0.383 eV per atom, from bcc Li (space group Im-3m) and N₂ molecules.", "Magnetism: no moments.", "r²SCAN had relaxed the crystal to 10.88 Å³ per atom.", "Band gap (PBE0): 2.71 eV, indirect, from A to Γ. The least direct gap is 2.92 eV, at Γ. On this structure r²SCAN's gap is 1.52 eV, and its least direct gap is 1.73 eV."]}, "run_times": {"this_calculation": ["r²SCAN single point, 4 runs (4 atoms): from 1 s (10×10×10 k-mesh) to 5 s (294 k-points, spin-polarised) on 4 vCPUs, summing to 9 s.", "r²SCAN relaxation (4 atoms, 294 k-points, 4 steps): 3 s on 4 vCPUs (Intel Xeon Platinum 8124M).", "PBE0 relaxation (4 atoms, 5×5×5 k-mesh, 4 steps): 21 s on 16 vCPUs (AMD EPYC).", "r²SCAN single point with band energies, 2 runs (4 atoms, 294 k-points): 1 s (bands at 128 k-points) and 1 s (bands at 12 k-points) on 4 vCPUs (AMD EPYC).", "PBE0 single point with band energies (4 atoms, 294 k-points, bands at 2 k-points): 11 s on 16 vCPUs (AMD EPYC).", "Together these used 9.5 vCPU-minutes."]}}